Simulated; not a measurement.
{"formula": "AgHf2(PO4)3", "space_group": "R-3c", "property": "spin–orbit splittings at the band edges", "method": {"name": "r²SCAN with spin–orbit coupling", "program": "dft", "known_error": "In our tests on 11 semiconductors with no atom heavier than tellurium, r²SCAN's split-off energies were typically 5% under the measured ones (in Carrier and Wei, arXiv:cond-mat/0403409), while its gaps are usually too narrow, and its spin splittings have had only one test against measurement (Sakano et al., arXiv:1205.3005)."}, "notes": ["The bands, and so the gap, were made self-consistent with spin–orbit coupling, with no atom moved.", "The crystal has an inversion, which with time reversal keeps every level twofold, so no band's spins are split.", "The remaining notes are on the crystal's structure and ground state.", "r²SCAN puts Cu's and Ag's filled d levels too high, so such a compound's gap is typically 0.8 to 1.5 eV too narrow, and can close."], "values": {"r²SCAN_gap_without_the_coupling_eV": 4.37, "r²SCAN_gap_with_the_coupling_eV": 4.3, "valence_top_at": "Γ", "conduction_bottom_at": "Γ", "valence_spin_splitting_meV": 0, "valence_spin_splitting_coefficient_α_eV_Å": 0, "conduction_spin_splitting_meV": 0, "conduction_spin_splitting_coefficient_α_eV_Å": 0}, "structure": {"cell": {"a": 8.83, "c": 22.731}, "sites": [["Ag", "6b", 0, 0, 0], ["Hf", "12c", 0, 0, 0.1451], ["P", "18e", 0.2895, 0, 0.25], ["O", "36f", 0.0177, 0.2, 0.195], ["O", "36f", 0.0247, 0.195, 0.9121]], "relaxed_in": "r²SCAN", "starting_structure": "a calculated one from the Materials Cloud three-dimensional crystals database, as copied in the data set Massive Atomic Diversity"}, "ground_state": {"method": "r²SCAN", "program": "dft", "energy_above_hull_meV_per_atom": 0, "magnetic_order": "none"}, "notes_on_the_results": {"notes": ["Without the coupling, neither edge is a threefold level that lies clear of the other bands, so no split-off energy is given."]}, "run_times": {"this_property": ["r²SCAN+SOC single point with band energies (36 atoms, 25 k-points, with a search for the band edges over many further k-points): 28 s on 16 vCPUs (AMD EPYC)."]}}